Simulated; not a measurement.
{"step": "cyclo[CH(SiCl2)CHCHCHCH]* → cyclo[CH(SiCl)CHCHCHCH]* + Cl*", "face": "tetragonal MoSi₂(110)", "about": "Part of a network of reactions for the thermal atomic layer deposition of MoSi2 on itself. The slab was cut from the crystal at rev-vdW-DF2's lattice (a = 3.215, c = 7.867 Å), and is 6.8 Å thick, with its lowest 50% of atoms held and Mo and Si outermost. In rev-vdW-DF2 its surface energy is 8% above that of the lowest face that was tried, (112), at chemical potentials midway between those of the film's equilibria with its two neighbouring solids. In rev-vdW-DF2's tests of this slab with Cl, CO and an adatom, a finer k-mesh than the energies' moved an energy of adsorption by up to 0.005 eV (0.2%), a wider cell (where the site was the same) by 0.007 eV (0.3%), and more held layers by 0.04 eV (2.1%), where the percentages are of those energies' mean size. The film is taken to be this form of the crystal, though it may grow in another, or be amorphous.", "method": "Plane-wave PAW DFT in our DFT code. rev-vdW-DF2 made the structures and vibrations, from starts that learned potentials proposed, and r²SCAN+rVV10, optB88-vdW and RPBE are single points on those structures. optB88-vdW is close kin to rev-vdW-DF2, so their agreement shows little, and RPBE has no dispersion, so it binds large fragments too weakly. A star marks what is adsorbed. Each fragment is alone in its cell on a clean face, where a film that grows is crowded and rough. Energies are electronic, with no zero-point energy unless they say so. The slab is Mo28Si56, with its lowest 42 atoms held, in a cell of 1.25 nm² by 25 Å, with a dipole correction. Its k-mesh is 2×2 shifted for structures and 3×3 for energies, which are extrapolated from a Gaussian smearing of 0.2 eV. Each energy had a search for lower electronic states. rev-vdW-DF2's also tested for a magnet, and the other methods have spin only where it found one. Wavenumbers are with the slab held still, so by the reduced mass the stretch of a bond to one of its atoms is too low, by up to about half where that atom is much the lighter. Reactants and products are each at their lowest found, and apart, from runs that aren't among those timed here. Atoms count as bonded within 1.22 times the sum of their covalent radii plus 0.1 Å, and hollows of different stacking aren't told apart.", "search": "The learned potential PET-MAD began 18 scans and 40 guesses with the bonds half made, and refined the lowest, which it also tried at 24 other places. Another learned potential climbed from 32 copies of the lowest tops. DFT tried 3 of the lowest paths, and a lower one may exist. Moves between sites and conformers are taken to be faster than the step. One calculator jumped between all these structures, which is the likely cause of any warning on its trajectory's energy.", "known_errors": ["Against 15 barriers of small molecules on Ru, Rh, Ir and NiAl, derived from measurements (three are those of functionals that match molecular beams, one of them RPBE), the mean absolute error was 0.41 eV (46% of the mean size) in rev-vdW-DF2, 0.50 (55%) in r²SCAN+rVV10, 0.35 (39%) in optB88-vdW and 0.16 (18%) in RPBE. On average rev-vdW-DF2 put the 7 from the gas 0.56 eV (77%) too low, the 5 splittings on the surface 0.29 eV (31%) too low and the 3 recombinations 0.28 eV (22%) too high. In rev-vdW-DF2, 29 differences between them of over 0.2 eV (0.87 on average) were 58% off, and 86% had the right sign. So rev-vdW-DF2 missed our pass mark (0.2 eV and 25%, with differences under 50% off and 85% right in sign). RPBE met it. Trends between faces are barely tested. No measured case had a halogen, a precursor or a large ligand, or was on Mo or a silicide.", "A random 162 steps were searched again on PET-MAD alone, about three times as hard and from another seed. In rev-vdW-DF2 its top was over 0.1 eV lower (about 14% of a typical barrier) in 24, and that much higher in 11. Only 10 of the lower ones were converged saddles that lead to the products, and those were at most 0.5 eV lower.", "As a test of the program alone, VASP made r²SCAN+rVV10 single points on the same structures for 1099 steps of smaller fragments without spin. Its barriers differed from our DFT code's by a mean 0.004 eV (0.6% of their mean size), and by at most 0.03."], "outcome": "The top is a saddle that was converged on DFT's forces, with a negative curvature along its mode. DFT relaxations from its two sides gave the structures before and after it. Those could stop at 0.05 eV/Å, so either may be a shelf and no true minimum.", "top_above_the_reactants_eV": {"rev-vdW-DF2": 0.04, "r²SCAN+rVV10": 0.08, "optB88-vdW": 0.04, "RPBE": 0.07, "range": "0.04 eV, of values near zero (0.04 eV without RPBE)"}, "reaction_energy_eV": {"rev-vdW-DF2": -0.02, "r²SCAN+rVV10": -0.03, "optB88-vdW": -0.01, "RPBE": -0.09, "range": "0.08 eV, of values near zero (0.02 eV without RPBE)", "signs": "too near zero to tell"}, "rates": {"about": "By transition-state theory, at kT/h over the highest in free energy of the top and the two sides, with no tunnelling, diffusion or count of equivalent paths. Where two fragments meet, a constant is per site, and is to be multiplied by both coverages. The adsorbate's atoms vibrate harmonically on a rigid slab, with imaginary modes and those under 50 cm⁻¹ raised to that, which understates the entropy of what is loosely bound.", "°C": [200, 300, 400], "forward": {"rev-vdW-DF2_zero_point_change_to_the_top_eV": -0.01, "rev-vdW-DF2_prefactor_over_the_top_at_300_°C_per_s": "4.1e+12", "log10_rate_constant_per_s": {"rev-vdW-DF2": [12.2, 12.3, 12.4], "r²SCAN+rVV10": [11.9, 12.0, 12.1], "optB88-vdW": [12.2, 12.3, 12.4], "RPBE": [12.0, 12.1, 12.2], "range": [0.3, 0.3, 0.3], "range_without_RPBE": [0.3, 0.3, 0.3]}}, "backward": {"rev-vdW-DF2_zero_point_change_to_the_top_eV": 0.0, "rev-vdW-DF2_prefactor_over_the_top_at_300_°C_per_s": "1.4e+12", "log10_rate_constant_per_s": {"rev-vdW-DF2": [11.5, 11.6, 11.7], "r²SCAN+rVV10": [11.0, 11.2, 11.3], "optB88-vdW": [11.6, 11.7, 11.7], "RPBE": [10.5, 10.8, 11.0], "range": [1.1, 0.9, 0.7], "range_without_RPBE": [0.6, 0.5, 0.4]}}}, "in_rev-vdW-DF2": {"apart": {"cyclo[CH(SiCl2)CHCHCHCH]*": "Si to 1 Mo and 1 Si; Cl to 1 Mo; C to 1 Si (×2); C to 1 Mo (×2)", "Cl*": "Cl to 1 Mo", "cyclo[CH(SiCl)CHCHCHCH]*": "Si to 1 Mo and 1 Si; C to 1 Mo (×2); C to 1 Si (×2)"}, "along_the_path": {"before": {"eV_against_the_top_on_the_structures_mesh": -0.03, "parting_Cl1–Si2_Å": 2.43, "bonded": "Cl to 1 Mo; Si to 1 Mo and 1 Si; C to 1 Mo (×2); C to 1 Si (×2)"}, "top": {"eV_against_the_top_on_the_structures_mesh": 0.0, "parting_Cl1–Si2_Å": 2.93, "bonded": "Cl to 1 Mo; Si to 1 Mo and 1 Si; C to 1 Mo (×2); C to 1 Si (×2)"}, "after": {"eV_against_the_top_on_the_structures_mesh": -0.08, "parting_Cl1–Si2_Å": 3.91, "bonded": "Cl to 1 Mo; Si to 1 Mo and 1 Si; C to 1 Mo (×2); C to 1 Si (×2)"}}, "at_the_top": {"bonds_to_the_slab_Å": {"Cl1–Mo(s)": [2.51], "Si2–Mo(s)": [2.43], "Si2–Si(s)": [2.83], "C6–Mo(s)": [2.43], "C8–Mo(s)": [2.34], "C10–Si(s)": [1.96], "C12–Si(s)": [1.97]}, "own_bonds_Å": {"Si2–Cl3": 2.09, "Si2–C4": 1.93, "C4–C6": 1.52, "C6–C8": 1.42, "C8–C10": 1.51, "C4–C12": 1.55, "C10–C12": 1.54}, "bader_charge_e": -1.87, "bader_charges_e": {"Cl1": -0.6, "Si2": 1.4, "Cl3": -0.74, "C4": -0.61, "C6": -0.15, "C8": -0.19, "C10": -0.56, "C12": -0.57}, "work_function_eV": {"clean": 4.45, "with_it": 4.66}, "d_band_centre_of_the_bonded_atoms_when_clean_eV": -0.11, "largest_move_of_a_slab_atom_Å": 0.23, "wavenumbers_cm-1": "48i 57 83 91 124 158 183 226 235 255 292 369 419 462 512 610 657 718 759 773 870 888 893 944 967 984 1017 1057 1096 1128 1183 1193 1268 1349 2883 2901 2914 3053 3089", "structure_Å": "Cl1 0.00 0.00 2.35; Si2 -0.18 -2.91 2.15; Cl3 -1.30 -2.91 3.92; C4 1.66 -3.14 2.69; H5 1.66 -3.27 3.79; C6 2.73 -2.13 2.32; H7 2.66 -1.11 2.71; C8 3.96 -2.78 2.12; H9 4.92 -2.38 2.47; C10 3.75 -4.27 1.96; H11 4.25 -4.88 2.73; C12 2.21 -4.39 1.97; H13 1.84 -5.34 2.41; Mo(s) -0.03 0.81 -0.03; Si(s) 0.90 -1.62 -0.13; Mo(s) -0.85 -3.54 -0.09; Mo(s) 3.41 -1.95 0.00; Si(s) 4.36 -4.71 0.16; Si(s) 1.63 -4.21 0.10"}}, "run_times": ["a search for a fragment's poses with the learned potential PET-MAD (97 atoms): 885 s on 16 vCPUs (Intel Xeon).", "a search for a step's saddles with the learned potential PET-MAD (97 atoms): 806 s on 16 vCPUs (Intel Xeon).", "rev-vdW-DF2 search for a saddle and its ends in our DFT code, with the learned potential PET-MAD choosing the steps (97 atoms): 1,018 s on 16 vCPUs (Intel Xeon).", "rev-vdW-DF2 relaxation of a slab in our DFT code (84 atoms): 23 s on 16 vCPUs (AMD EPYC).", "rev-vdW-DF2 single point on a slab in our DFT code, with a search for lower electronic states, 3 runs (84 to 97 atoms): 23 to 1,085 s each on 16 vCPUs (AMD EPYC, Intel Xeon).", "r²SCAN+rVV10 single point on a slab in our DFT code, with a search for lower electronic states, 2 runs (84 to 97 atoms): 89 to 330 s each on 16 vCPUs (AMD EPYC, Intel Xeon).", "optB88-vdW single point on a slab in our DFT code, with a search for lower electronic states, 2 runs (84 to 97 atoms): 34 to 83 s each on 16 vCPUs (AMD EPYC).", "RPBE single point on a slab in our DFT code, with a search for lower electronic states, 2 runs (84 to 97 atoms): 37 to 43 s each on 16 vCPUs (AMD EPYC, Intel Xeon).", "searches for saddles and their ends with a learned potential, and not DFT (97 atoms): 18 s on one shared H100.", "rev-vdW-DF2 force constants of an adsorbate by finite differences in our DFT code, 3 runs (97 atoms): 309 to 393 s each on 16 vCPUs (AMD EPYC)."]}